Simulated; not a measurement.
{"formula": "Sr5Ge2P", "space_group": "I4/mcm", "property": "electric field gradients and quadrupole couplings", "method": {"name": "r²SCAN", "program": "dft", "known_error": "In our tests on 74 crystals, none a known magnet or with a U, 83 quadrupole couplings lay typically 10% from the measured ones, but small ones can be far off, and in four salts with nearly degenerate d orbitals Fe's Mössbauer splittings were mostly 1.6 to 3 times too large."}, "notes": ["The gradients are for atoms at rest. Vzz is the tensor's principal value of largest size. A coupling is the size of eQVzz/h, for the isotope's tabulated quadrupole moment Q (Stone, IAEA, INDC(NDS)-0833, 2021). A site's number counts its element's sites in the structure's order.", "The gradients are those of the magnetic state, whose order, uneven filling of the orbitals or slight distortion can give a site a gradient or an asymmetry that the structure's symmetry forbids. Where it makes a site's atoms differ, the largest is given. An NQR line leaves out the hyperfine field of that order, which would split it."], "caution": "Some of these results are doubtful; see the notes after them.", "structure": {"cell": {"a": 8.125, "c": 15.156}, "sites": [["Sr", "4c", 0, 0, 0], ["Sr", "16l", 0.1737, 0.6737, 0.1449], ["Ge", "8h", 0.3851, 0.8851, 0], ["P", "4a", 0, 0, 0.25]], "relaxed_in": "r²SCAN", "starting_structure": "a calculated one from the Alexandria database"}, "values": {"sites": {"Sr1": {"Vzz_1e21_V_per_m2": 11.9, "asymmetry": 0.0, "isotope": "87Sr", "quadrupole_coupling_size_MHz": 87.7, "highest_NQR_line_MHz": 14.6}, "Sr2": {"Vzz_1e21_V_per_m2": 2.17, "asymmetry": 0.12, "isotope": "87Sr", "quadrupole_coupling_size_MHz": 16.0, "highest_NQR_line_MHz": 2.66}, "Ge": {"Vzz_1e21_V_per_m2": 12.9, "asymmetry": 0.3, "Vzz_axis": "at right angles to c (towards a neighbouring Ge)", "isotope": "73Ge", "quadrupole_coupling_size_MHz": 61.2, "highest_NQR_line_MHz": 10.1}, "P": {"Vzz_1e21_V_per_m2": 1.18, "asymmetry": 0.0}}}, "ground_state": {"method": "r²SCAN", "program": "dft", "energy_above_hull_meV_per_atom": 49, "magnetic_order": "ferromagnetic", "kind_of_order_is_decided_in_this_method": false}, "notes_on_the_results": {"notes": ["By Löwdin's projections, Ge's p orbital along the axis of Vzz holds 0.85 electrons, and the two across it 1.18 each on average. These counts move charge from anions to cations, so they compare only between sites with like neighbours, and to about 0.03 electron. In our tests such counts followed large changes of a gradient, but not always those of about 10%.", "At Sr1, Sr2 and P, a coarser mesh of k-points may change the gradient by up to a quarter, or by 0.04 × 10²¹ V/m² where it is small.", "The remaining notes are on the crystal's structure and ground state.", "The magnetic order is undecided, since a rougher run with opposed spins, which are slight within the atomic spheres, ended near or below parallel spins and wasn't followed up. DFT often gives a metal weak moments that the real one lacks, so this one's may not be real."]}, "run_times": {"this_property": ["r²SCAN single point with electric field gradients, 2 runs (16 atoms, spin-polarised): 30 s (200 k-points) and 68 s (432 k-points) on 16 vCPUs (AMD EPYC).", "r²SCAN single point (16 atoms, 200 k-points, spin-polarised): 50 s on 16 vCPUs (AMD EPYC).", "Together these used 39 vCPU-minutes."]}}